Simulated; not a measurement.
{"formula": "YVSbO6", "space_group": "Cc", "property": "electric field gradients and quadrupole couplings", "method": {"name": "r²SCAN+U (U = 1 eV on V)", "program": "dft", "known_error": "In our tests on 74 crystals, none a known magnet or with a U, 83 quadrupole couplings lay typically 10% from the measured ones, but small ones can be far off, and in four salts with nearly degenerate d orbitals Fe's Mössbauer splittings were mostly 1.6 to 3 times too large."}, "notes": ["The gradients are for atoms at rest. Vzz is the tensor's principal value of largest size. A coupling is the size of eQVzz/h, for the isotope's tabulated quadrupole moment Q (Stone, IAEA, INDC(NDS)-0833, 2021). A site's number counts its element's sites in the structure's order.", "Spin–orbit coupling is left out, which can move the gradients at and beside Sb. In our tests it moved some heavy elements' by next to nothing, and Bi's in Bi₂Se₃ by over half.", "The gradients are those of the magnetic state, whose order, uneven filling of the orbitals or slight distortion can give a site a gradient or an asymmetry that the structure's symmetry forbids. Where it makes a site's atoms differ, the largest is given. An NQR line leaves out the hyperfine field of that order, which would split it.", "The remaining notes are on the crystal's structure and ground state.", "r²SCAN+U can choose the wrong magnetic order, or give one to a crystal that really has none.", "A U can give moments to a compound with one d electron that really has none, as it does the metal SrVO₃, and VO₂, whose ions really pair.", "With a U, an order of the d orbitals can distort a crystal far more than it really does."], "caution": "Some of these results are doubtful; see the notes after them.", "structure": {"cell": {"a": 5.175, "b": 8.843, "c": 9.722, "beta": 90.5}, "sites": [["Y", "4a", 0, 0.0026, 0], ["V", "4a", 0.0013, 0.3305, 0.2498], ["Sb", "4a", 0.4924, 0.1678, 0.2502], ["O", "4a", 0.1281, 0.4928, 0.3582], ["O", "4a", 0.1721, 0.1825, 0.3616], ["O", "4a", 0.1729, 0.1799, 0.8613], ["O", "4a", 0.3052, 0.322, 0.1392], ["O", "4a", 0.3187, 0.3134, 0.6423], ["O", "4a", 0.3525, 0.0019, 0.1381]], "relaxed_in": "r²SCAN+U (U = 1 eV on V)", "starting_structure": "a calculated one from the Alexandria database"}, "values": {"sites": {"Y": {"Vzz_1e21_V_per_m2": -2.72, "asymmetry": 0.8}, "V": {"Vzz_1e21_V_per_m2": 7.25, "asymmetry": 0.13, "isotope": "51V", "quadrupole_coupling_size_MHz": 9.12, "highest_NQR_line_MHz": 1.95}, "Sb": {"Vzz_1e21_V_per_m2": -6.86, "asymmetry": 0.68, "Vzz_axis": "towards a neighbouring O", "isotope": "121Sb", "quadrupole_coupling_size_MHz": 90.0, "highest_NQR_line_MHz": 25.1}, "O1": {"Vzz_1e21_V_per_m2": 5.45, "asymmetry": 0.79, "isotope": "17O", "quadrupole_coupling_size_MHz": 3.38, "highest_NQR_line_MHz": 0.924}, "O2": {"Vzz_1e21_V_per_m2": 5.22, "asymmetry": 0.75, "isotope": "17O", "quadrupole_coupling_size_MHz": 3.23, "highest_NQR_line_MHz": 0.89}, "O3": {"Vzz_1e21_V_per_m2": 7.19, "asymmetry": 0.93, "isotope": "17O", "quadrupole_coupling_size_MHz": 4.45, "highest_NQR_line_MHz": 1.19}, "O4": {"Vzz_1e21_V_per_m2": 5.35, "asymmetry": 0.76, "isotope": "17O", "quadrupole_coupling_size_MHz": 3.31, "highest_NQR_line_MHz": 0.912}, "O5": {"Vzz_1e21_V_per_m2": 5.36, "asymmetry": 0.73, "isotope": "17O", "quadrupole_coupling_size_MHz": 3.32, "highest_NQR_line_MHz": 0.917}, "O6": {"Vzz_1e21_V_per_m2": 7.11, "asymmetry": 0.96, "isotope": "17O", "quadrupole_coupling_size_MHz": 4.4, "highest_NQR_line_MHz": 1.17}}}, "ground_state": {"method": "r²SCAN+U", "program": "dft", "energy_above_hull_meV_per_atom": 66, "magnetic_order": "ferromagnetic", "kind_of_order_is_decided_in_this_method": false}, "notes_on_the_results": {"notes": ["By Löwdin's projections, Sb's p orbital along the axis of Vzz holds 0.59 electrons, and the two across it 0.58 each on average. These counts move charge from anions to cations, so they compare only between sites with like neighbours, and to about 0.03 electron. In our tests an imbalance of under 0.2 electron followed the gradient poorly.", "Where the asymmetry is near 1, Vzz's sign and axis say little.", "The remaining notes are on the crystal's structure and ground state.", "The crystal's relaxation began in space group P-31c with 18 atoms in the primitive cell, and didn't keep that symmetry.", "The magnetic order is undecided, since the lowest states are too close to rank with confidence.", "The electrons with a U may settle in several states, and this is the lowest that a search found in this cell."]}, "run_times": {"this_property": ["r²SCAN+U single point with electric field gradients (18 atoms, 196 k-points, spin-polarised): 39 s on 16 vCPUs (AMD EPYC).", "r²SCAN+U single point (18 atoms, 196 k-points, spin-polarised): 64 s on 16 vCPUs (AMD EPYC).", "Together these used 27 vCPU-minutes."]}}